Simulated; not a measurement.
{"formula": "BaSb2", "space_group": "P2_1/m", "property": "pair of antisites", "of": {"defect": "Ba and Sb on each other's sites", "ends_as": "another defect, in which an exchanged atom lies far from the site that it was given", "charge": 0}, "method": {"name": "r²SCAN+rVV10 supercell, relaxed in a fixed cell", "program": "dft", "known_error": "It wasn't checked against measurement; in our tests larger cells changed it by up to 0.52 eV, and may change it by more where the two atoms aren't neighbours or leave their sites."}, "notes": ["Two nearby atoms of unlike elements, from among Ba and Sb, were exchanged in a supercell of 48 atoms that repeats every 12.6 Å, and all atoms were relaxed in the fixed cell.", "An element's sites are numbered in the order in which the structure lists them.", "The values leave out spin–orbit coupling."], "caution": "The crystal's structure or ground state is in some doubt; see the notes after the results.", "structure": {"cell": {"a": 5.194, "b": 4.388, "c": 9.469, "beta": 101.13}, "sites": [["Ba", "2e", 0.0859, 0.25, 0.2152], ["Sb", "2e", 0.4536, 0.25, 0.8965], ["Sb", "2e", 0.6704, 0.25, 0.4782]], "relaxed_in": "r²SCAN+rVV10", "starting_structure": "a calculated one from the Materials Project"}, "values": {"energy_to_exchange_two_nearby_atoms_eV": 2.24}, "ground_state": {"method": "r²SCAN+rVV10", "program": "dft", "energy_above_hull_meV_per_atom": 0, "magnetic_order": "none"}, "notes_on_the_results": {"notes": ["The cheapest pair is Ba–Sb2 (3.60 Å), whose exchange takes 2.24 eV.", "The exchanged Sb ends 1.5 Å from the site that it was given, so the energy is that of what the swap turns into, and not of a plain pair of antisites. The distances that shorten by 0.4 Å or more, to under 3.6 Å, are 1 Ba–Sb from 4.56 to 3.25 Å, 2 Ba–Sb from 4.02 to 3.43 Å, 1 Ba–Sb from 4.39 to 3.54 Å, 2 Sb–Sb from 3.55 to 2.99 Å, 2 Sb–Sb from 4.12 to 3.37 Å, 1 Sb–Sb from 3.87 to 3.35 Å and 1 more, which may include new bonds. In all, 2 Sb and 1 Ba move by 0.7 to 1.5 Å.", "A learned potential (PET-OMat) gave DFT its first guesses. It also pushed the atoms around this pair to look for other minima, and the lowest that it reached in that way led DFT to the form that counts. Also relaxed: Ba–Sb2 (3.60 Å) from its first guess, 0.20 eV higher; Ba–Sb2 (3.66 Å) from its first guess, 0.27 eV higher; Ba–Sb1 (3.55 Å), 0.41 eV higher; Ba–Sb2 (3.54 Å), 0.47 eV higher; Ba–Sb2 (3.66 Å) from a pushed guess, 0.49 eV higher. That comparison is only on the relaxation's coarser k-points. Further pairs were relaxed only with that potential, which puts Ba–Sb1 (4.01 Å) and Ba–Sb1 (3.87 Å) higher, though it can misrank them.", "The remaining notes are on the crystal's structure and ground state.", "The ground state's bands, in r²SCAN+rVV10, touch or overlap only slightly, and that functional can close a real gap."]}, "run_times": {"this_property": ["The learned potential PET-OMat, relaxations of a supercell with an antisite pair (48 atoms, 6 defect positions): 75 s on 16 vCPUs (AMD EPYC).", "r²SCAN+rVV10 relaxation in a fixed cell, 7 runs (48 atoms, 12 k-points): from 59 s (6 steps) to 2.8 min (16 steps) on 16 vCPUs (AMD EPYC), summing to 13 min.", "r²SCAN+rVV10 single point, 3 runs: from 14 s (6 atoms, 800 k-points) to 3.6 min (48 atoms, 100 k-points) on 16 vCPUs (AMD EPYC), summing to 7.2 min.", "r²SCAN+rVV10 single point (6 atoms, 96 k-points): 10 s on 4 vCPUs (AMD EPYC).", "Together these used 5.9 vCPU-hours.", "Its runs, timed or not, include those on the perfect crystal."]}}